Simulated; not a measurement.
{"formula": "Co2Ta11Se8", "space_group": "Pnnm", "property": "relaxed structure and formation energy", "method": {"name": "r²SCAN", "program": "dft", "known_error": "On magnetic metals in our tests, it missed measured formation enthalpies by 0.08 eV per atom and volumes by 2% on average. Its competing phases and elements may have used any of our builds. Put on one zero, their energies agreed within 0.13 meV per atom in nine of ten, but about one magnetic run in fifty ended in another state."}, "notes": ["A learned potential took the relaxation's first steps, and DFT finished it. No distortion of lower symmetry was looked for, except any that an order of spins or orbitals brings, so the crystal may be unstable against one.", "The values with spin–orbit coupling rest on a further run, with no atom moved and the spins started along c. All the others leave it out.", "The hull is built from a list of measured and predicted phases of these elements, in the same method. Most of those were relaxed by a learned potential and then loosely by DFT, which in a few left the potential's cell as it was.", "In our tests the cohesive energies of 22 transition metals missed by 0.4 eV per atom on average, and a compound carries its elements' errors in proportion.", "The states at the Fermi level are averaged over about 0.1 eV.", "A label such as Ta1 counts that element's sites, in the structure's order.", "Our list of phases has no other structure of this formula, so none was compared.", "r²SCAN can give a metal moments that are too large, or that the real one lacks, and can choose the wrong order."], "values": {"formation_energy_eV_per_atom": -0.63, "energy_above_hull_meV_per_atom": 2, "cohesive_energy_eV_per_atom": 6.21, "band_gap_eV": 0.0, "states_at_fermi_level_per_eV_per_atom": 0.42, "unenhanced_sommerfeld_coefficient_mJ_per_K2_per_mol_of_atoms": 1.0, "density_g_per_cm3": 11.21, "volume_Å3_per_atom": 19.33, "magnetic_order": "antiferromagnetic", "kind_of_order_is_decided_in_this_method": true, "net_moment_μB_per_formula_unit": 0.0, "formation_energy_with_spin_orbit_eV_per_atom": -0.632, "band_gap_with_spin_orbit_eV": 0.0, "states_at_fermi_level_with_spin_orbit_per_eV_per_atom": 0.44, "dimensions_of_bonding": 3, "is_polar": false, "nearest_neighbours_Å": {"Co–Ta": 2.49, "Ta–Se": 2.54}, "neighbours": {"Co": "9 Ta at 2.49 to 2.86 Å", "Ta1": "2 Se at 2.71 Å, 2 Co at 2.75 Å and 10 Ta (4 at 2.94, 4 at 2.95 and 2 at 3.42 Å)", "Ta2": "4 Se (2 at 2.61 and 2 at 2.67 Å), 1 Co at 2.86 Å and 9 Ta at 3.03 to 3.67 Å", "Ta3, Ta5 and Ta6": "2 Co at 2.49 to 2.55 Å, 3 Se at 2.54 to 2.75 Å and 9 Ta at 2.94 to 3.67 Å", "Ta4": "4 Se (2 at 2.60, 1 at 2.66 and 1 at 2.76 Å), 1 Co at 2.83 Å and 8 Ta at 2.99 to 3.42 Å", "Se1": "3 Ta (1 at 2.54 and 2 at 2.60 Å)", "Se2": "5 Ta (2 at 2.69, 1 at 2.71 and 2 at 2.75 Å)", "Se3": "6 Ta at 2.67 to 2.76 Å", "Se4": "4 Ta (3 at 2.61 and 1 at 2.66 Å)"}, "shortest_distances_of_other_pairs_Å": {"Co–Co": 3.42}, "lowest_mixture_of_other_formulas": [{"formula": "CoTa8Se8", "space_group": "Pnma", "share_of_atoms": 0.675, "formation_energy_eV_per_atom": -0.743, "structure_is_from": "the Materials Project"}, {"formula": "Ta2Co", "space_group": "I4/mcm", "share_of_atoms": 0.167, "formation_energy_eV_per_atom": -0.18, "structure_is_from": "the Materials Project"}, {"formula": "Ta3Se2", "space_group": "Aem2", "share_of_atoms": 0.159, "formation_energy_eV_per_atom": -0.63, "structure_is_by_analogy": true}], "energy_above_that_mixture_meV_per_atom": 2}, "structure": {"cell": {"a": 12.085, "b": 19.649, "c": 3.419}, "sites": [["Co", "4g", 0.0927, 0.1275, 0], ["Ta", "2a", 0, 0, 0], ["Ta", "4g", 0.0518, 0.7572, 0], ["Ta", "4g", 0.3217, 0.5522, 0], ["Ta", "4g", 0.3252, 0.1458, 0], ["Ta", "4g", 0.3463, 0.7124, 0], ["Ta", "4g", 0.4371, 0.3842, 0], ["Se", "4g", 0.1113, 0.5539, 0], ["Se", "4g", 0.205, 0.9441, 0], ["Se", "4g", 0.2847, 0.2841, 0], ["Se", "4g", 0.4598, 0.8256, 0]], "relaxed_in": "r²SCAN", "before_relaxation": {"source": "a calculated one from the Materials Project", "space_group": "Pnnm", "cell": {"a": 12.195, "b": 19.641, "c": 3.438}, "sites": [["Co", "4g", 0.0934, 0.1284, 0], ["Ta", "2a", 0, 0, 0], ["Ta", "4g", 0.0539, 0.7577, 0], ["Ta", "4g", 0.3201, 0.5534, 0], ["Ta", "4g", 0.326, 0.1468, 0], ["Ta", "4g", 0.3474, 0.7116, 0], ["Ta", "4g", 0.4393, 0.3842, 0], ["Se", "4g", 0.1099, 0.5543, 0], ["Se", "4g", 0.2044, 0.9452, 0], ["Se", "4g", 0.2837, 0.2857, 0], ["Se", "4g", 0.4597, 0.8256, 0]]}}, "notes_on_the_results": {"notes": ["Through its 2 to 4 Se, each Ta shares edges with 0 to 5 Ta, and corners with 6 to 11 Ta (Ta–Se–Ta 65 to 141°). That count leaves out Co.", "The formation energy is relative to ferromagnetic fcc Co (lower in r²SCAN than its usual form), bcc Ta and trigonal Se.", "The relaxed crystal is itself among the listed phases, one from the Materials Project, and the Materials Project or the COD lists a sample in its space group."]}, "run_times": {"relaxation_and_ground_state": ["The learned potential PET-OMat, first guess at the structure, which DFT may not use (42 atoms): 10 s on 4 vCPUs (AMD EPYC).", "r²SCAN single point, 24 runs: from 23 s (42 atoms, 60 k-points, light settings) to 4.4 min (84 atoms, 60 k-points, spin-polarised) on 16 vCPUs (AMD EPYC), summing to 46 min.", "r²SCAN relaxation, 7 runs (spin-polarised): from 2.0 min (42 atoms, 54 k-points, 7 steps) to 9.6 min (84 atoms, 30 k-points, 7 steps) on 16 vCPUs (AMD EPYC), summing to 27 min.", "r²SCAN single point with band energies (84 atoms, 60 k-points, bands at 66 k-points, spin-polarised): 19 min on 16 vCPUs (AMD EPYC).", "r²SCAN single point with density of states (84 atoms, 18 k-points, 144-point k-mesh for the density of states, spin-polarised): 7.4 min on 16 vCPUs (AMD EPYC).", "r²SCAN+SOC single point with density of states (84 atoms, 18 k-points, 144-point k-mesh for the density of states): 19 min on 32 vCPUs (AMD EPYC).", "Together these used 37 vCPU-hours."]}}